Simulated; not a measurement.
{"formula": "MnFeTi2O6", "space_group": "P1", "property": "relaxed structure and formation energy", "method": {"name": "r²SCAN+U (U = 1.7 eV on Mn, 2.5 eV on Fe and 1.4 eV on Ti)", "program": "dft", "known_error": "On oxides and halides with a U in our tests, it missed measured formation enthalpies by 0.03 eV per atom and volumes by 1% on average. Its competing phases and elements may have used one too. Put on one zero, their energies agreed within 0.13 meV per atom in nine of ten, but about one magnetic run in fifty ended in another state."}, "notes": ["A learned potential took the relaxation's first steps, and DFT finished it. No distortion of lower symmetry was looked for, except any that an order of spins or orbitals brings, so the crystal may be unstable against one.", "The hull is built from a list of measured and predicted phases of these elements, in the same method. Most of those were relaxed by a learned potential and then loosely by DFT, which in a few left the potential's cell as it was.", "The energies of the metals with a U, and of O₂, F₂ and Cl₂, each have a shift that is fitted to measured formation enthalpies.", "A label such as Ti1 counts that element's sites, in the structure's order.", "The formation energy is relative to Mn's fitted energy, Fe's fitted energy, Ti's fitted energy and O₂'s fitted energy.", "Our list of phases has no other structure of this formula, so none was compared.", "The relaxed crystal is itself among the listed phases, one from the Materials Project.", "Its gap is called direct or indirect in the zone of the magnetic cell, which is twice as large as the crystal's primitive cell and folds its bands.", "In our tests on oxides, the gap in r²SCAN with a U missed measured ones by 0.5 eV on average, and was about as often too wide as too narrow.", "r²SCAN+U can choose the wrong magnetic order, or give one to a crystal that really has none."], "caution": "Some of these results are doubtful; see the notes after them.", "values": {"formation_energy_eV_per_atom": -2.716, "energy_above_hull_meV_per_atom": 0, "band_gap_eV": 2.1, "gap_is_direct": false, "least_direct_gap_eV": 2.13, "density_g_per_cm3": 4.66, "volume_Å3_per_atom": 10.77, "magnetic_order": "antiferromagnetic", "kind_of_order_is_decided_in_this_method": true, "net_moment_μB_per_formula_unit": 0.0, "dimensions_of_bonding": 3, "is_polar": true, "nearest_neighbours_Å": {"Ti–O": 1.86, "Fe–O": 2.02, "Mn–O": 2.09}, "neighbours": {"Mn": "6 O at 2.09 to 2.32 Å [MnO₆ octahedron, uneven bonds, angles 73 to 105°]", "Fe": "6 O at 2.02 to 2.24 Å [FeO₆ octahedron, uneven bonds, angles 75 to 102°]", "Ti1 and Ti2": "6 O at 1.86 to 2.12 Å [TiO₆ octahedron, uneven bonds, angles 79 to 104°]", "O1, O2, O4, O5 and O6": "2 Ti at 1.86 to 2.10 Å, 1 Fe at 2.02 to 2.24 Å and 1 Mn at 2.09 to 2.32 Å", "O3": "2 Ti at 1.89 and 2.12 Å, 1 Mn at 2.12 Å and 1 Fe at 2.14 Å"}, "shortest_distances_of_other_pairs_Å": {"Fe–Ti": 2.97, "Ti–Ti": 3.0, "Mn–Ti": 3.01, "Mn–Fe": 3.02}, "lowest_mixture_of_other_formulas": [{"formula": "FeTiO3", "space_group": "P-1", "share_of_atoms": 0.5, "formation_energy_eV_per_atom": -2.592, "structure_is_from": "the Materials Project"}, {"formula": "MnTiO3", "space_group": "R-3", "share_of_atoms": 0.5, "formation_energy_eV_per_atom": -2.84, "structure_is_from": "the Materials Project"}], "energy_above_that_mixture_meV_per_atom": 0}, "structure": {"cell": {"a": 5.111, "b": 5.114, "c": 5.552, "alpha": 91.15, "beta": 116.32, "gamma": 119.56}, "sites": [["Mn", "1a", 0, 0, 0], ["Fe", "1a", 0.4272, 0.7105, 0.1435], ["Ti", "1a", 0.0097, 0.5025, 0.5165], ["Ti", "1a", 0.425, 0.2095, 0.6349], ["O", "1a", 0.214, 0.7911, 0.3442], ["O", "1a", 0.2371, 0.9198, 0.8094], ["O", "1a", 0.4953, 0.5729, 0.8197], ["O", "1a", 0.5533, 0.4064, 0.348], ["O", "1a", 0.8862, 0.3109, 0.808], ["O", "1a", 0.9438, 0.1364, 0.3464]], "relaxed_in": "r²SCAN+U (U = 1.7 eV on Mn, 2.5 eV on Fe and 1.4 eV on Ti)", "before_relaxation": {"source": "a calculated one from the Materials Project", "space_group": "P1", "cell": {"a": 5.155, "b": 5.161, "c": 5.619, "alpha": 90.84, "beta": 116.48, "gamma": 119.64}, "sites": [["Mn", "1a", 0, 0, 0], ["Fe", "1a", 0.4239, 0.7113, 0.1398], ["Ti", "1a", 0.0053, 0.5015, 0.5102], ["Ti", "1a", 0.4248, 0.2112, 0.6359], ["O", "1a", 0.2076, 0.7913, 0.3405], ["O", "1a", 0.2368, 0.9211, 0.8069], ["O", "1a", 0.4935, 0.5716, 0.8154], ["O", "1a", 0.551, 0.407, 0.3444], ["O", "1a", 0.8837, 0.3118, 0.8062], ["O", "1a", 0.9391, 0.1385, 0.3433]]}}, "notes_on_the_results": {"notes": ["Through its 6 O, Mn shares a face with 1 Ti, edges with 3 Fe, and corners with 9 Ti. Through its 6 O, Fe shares a face with 1 Ti, edges with 3 Mn, and corners with 9 Ti. Through its 6 O, Ti1 shares a face with 1 Fe, edges with 3 Ti, and corners with 6 Mn and 3 Fe. Through its 6 O, Ti2 shares a face with 1 Mn, edges with 3 Ti, and corners with 3 Mn and 6 Fe.", "Occupations of the d shells' natural orbitals, out of 1 for each spin, with U = 2.5 eV on Fe and 1.7 eV on Mn and 1.4 eV on Ti: Mn, majority 0.99 × 3, 0.98 × 2 and minority 0.09 × 2, 0.04, 0.03 × 2; Fe, majority 1.00 × 2, 0.99 × 3 and minority 0.97, 0.12, 0.08, 0.04 × 2; Ti1, majority 0.29 × 2, 0.19, 0.18, 0.17 and minority 0.29, 0.28, 0.18, 0.17, 0.16; Ti2, majority 0.29 × 2, 0.19, 0.18, 0.17 and minority 0.29, 0.28, 0.17 × 2, 0.16.", "The electrons with a U may settle in several states, and this is the lowest that a search found in this cell."]}, "run_times": {"relaxation_and_ground_state": ["r²SCAN+U single point, 10 runs (spin-polarised): from 18 s (10 atoms, 80 k-points, light settings) to 48 s (10 atoms, 100 k-points) on 4 vCPUs (AMD EPYC), summing to 4.7 min.", "r²SCAN+U single point, 15 runs (20 atoms, spin-polarised): from 7 s (40 k-points, light settings) to 57 s (192 k-points) on 16 vCPUs (AMD EPYC), summing to 3.7 min.", "r²SCAN+U search for the lowest filling of the orbitals, 2 runs (spin-polarised, light settings): 30 s (20 atoms, 12 k-points) and 82 s (10 atoms, 3×3×3 k-mesh) on 4 vCPUs (AMD EPYC).", "r²SCAN+U relaxation, 4 runs (spin-polarised): from 30 s (10 atoms, 100 k-points, 8 steps) to 47 s (10 atoms, 384 k-points, 2 steps) on 16 vCPUs (AMD EPYC), summing to 2.5 min.", "r²SCAN+U single point with band energies, 3 runs (20 atoms, 192 k-points, spin-polarised): from 39 s (bands at 55 k-points) to 66 s (bands at 134 k-points) on 16 vCPUs (AMD EPYC), summing to 2.4 min.", "Together these used 2.7 vCPU-hours."]}}